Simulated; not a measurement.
{"series": "A molecule breaks one of a surface atom's bonds (the etchant: HCl; the proton's relay: none; the surface: Si(100)-(2×1), with one Cl on each dimer atom; the site: 1; the atom's end groups: Cl₂; the atom's bonds to the solid: 2; the earlier steps: 1 × Cl₂; the kind of bond: one to the solid)", "what_changes": "the atom's replaced neighbours, and where an atom has unlike bonds the one that breaks", "about": "These values are gathered from the members' own records, and the series may have further members that aren't given here. A pair of members is compared in the methods that have both. The methods disagree on it if two put it in opposite orders, each by more than any stated margin, and it's otherwise too close to tell if one is within that margin. Signs are counted likewise. A percentage is null where the mean size is within the margin. Agreement between methods doesn't show that they're right.", "quantities": [{"quantity": "the barrier from the lowest earlier minimum on the surface to the saddle, in eV", "methods_and_checks": ["Plane-wave PAW DFT on slabs in the DFT code, with no zero-point terms. A learned potential proposed the structures, r²SCAN+rVV10 converged them, and any other method is a single point on those. Where 17 saddles from the same search were set against experiments, mostly for small molecules on silicon and metals, r²SCAN+rVV10's energy from the gas was off by 0.38 eV on average (70% of their mean size), and too low in 16. Against seven measured activation energies of eliminations from silanes, halodisilanes and germanes in the gas, r²SCAN+rVV10 with zero-point terms was off by 0.18 eV on average (8%), and missed our mark on the changes between like reactions (0.28 eV off, or about 100% of their mean size). On those molecules ωB97M-V (7%) and CCSD(T) (5%) met our marks. The highest step of one atom's removal didn't predict the measured activation energies of eight whole etches of Si and SiO₂, and missed our mark. Three of those, all by halogens or their atoms, had a stage for which no path to a stable product was found, and the other five were off by 0.8 eV on average (about 80%). RPBE has no dispersion term, so can put a state that dispersion binds, as it does a large adsorbed molecule, far too high. The methods' agreement is therefore also counted without it. A value “on a cluster” is a hybrid's on the slab, corrected to the named method on a cluster that is cut from it, and so isn't independent of that hybrid's."], "members": [{"member": "1 Ge, bond to *Ge (a back bond)", "note": "Its own record lists a doubt. Its layer is crowded, and the value includes that strain or its relief.", "r²SCAN+rVV10": 1.44, "CCSD(T) on a cluster": 1.77, "HSE06-D3(BJ)": 1.53, "rev-vdW-DF2": 1.38, "RPBE": 1.96, "ωB97M-V on a cluster": 1.72}, {"member": "2 Ge, bond to *Ge (a back bond)", "note": "Its own record lists a doubt. Its layer is crowded, and the value includes that strain or its relief. A proton is held on the way by the surface's own Cl, so the surface helps this path as a base or a relay would. ", "r²SCAN+rVV10": 1.36, "CCSD(T) on a cluster": 1.58, "HSE06-D3(BJ)": 1.4, "rev-vdW-DF2": 1.22, "RPBE": 1.54, "ωB97M-V on a cluster": 1.45}, {"member": "3 Ge, bond to *Ge (a back bond)", "note": "Its own record lists a doubt. Its layer is crowded, and the value includes that strain or its relief. A proton is held on the way by the surface's own Cl, so the surface helps this path as a base or a relay would. ", "r²SCAN+rVV10": 1.41, "HSE06-D3(BJ)": 1.44, "rev-vdW-DF2": 1.28, "RPBE": 1.61, "ωB97M-V on a cluster": 1.47}, {"member": "none, bond to *Si (a back bond)", "note": "Its own record lists a doubt. Its layer is crowded, and the value includes that strain or its relief.", "r²SCAN+rVV10": 1.56, "CCSD(T) on a cluster": 1.93, "HSE06-D3(BJ)": 1.63, "rev-vdW-DF2": 1.49, "RPBE": 1.99, "ωB97M-V on a cluster": 1.85}], "agreement": {"margin": 0.03, "all methods but CCSD(T) on a cluster and RPBE and ωB97M-V on a cluster": {"on_each_member's_sign": {"agree": 4, "disagree": 0}, "on_each_pair's_order": {"agree": 5, "disagree": 0, "too_close_to_tell": 1}}, "all methods": {"on_each_member's_sign": {"agree": 4, "disagree": 0}, "on_each_pair's_order": {"agree": 3, "disagree": 0, "too_close_to_tell": 3}}, "HSE06-D3(BJ) against r²SCAN+rVV10": {"on_each_member's_sign": {"agree": 4, "disagree": 0}, "on_each_pair's_order": {"agree": 5, "disagree": 0, "too_close_to_tell": 1}, "mean_difference": 0.0575, "mean_absolute_difference_as_percent_of_the_mean_size": 4.0, "mean_absolute_difference_in_changes_between_members_as_percent_of_their_mean_size": 33.3}, "rev-vdW-DF2 against r²SCAN+rVV10": {"on_each_member's_sign": {"agree": 4, "disagree": 0}, "on_each_pair's_order": {"agree": 5, "disagree": 0, "too_close_to_tell": 1}, "mean_difference": -0.1, "mean_absolute_difference_as_percent_of_the_mean_size": 6.9, "mean_absolute_difference_in_changes_between_members_as_percent_of_their_mean_size": 47.6}, "RPBE against r²SCAN+rVV10": {"on_each_member's_sign": {"agree": 4, "disagree": 0}, "on_each_pair's_order": {"agree": 4, "disagree": 0, "too_close_to_tell": 2}, "mean_difference": 0.333, "mean_absolute_difference_as_percent_of_the_mean_size": 23.1, "mean_absolute_difference_in_changes_between_members_as_percent_of_their_mean_size": 198.4}, "ωB97M-V on a cluster against r²SCAN+rVV10": {"on_each_member's_sign": {"agree": 4, "disagree": 0}, "on_each_pair's_order": {"agree": 4, "disagree": 0, "too_close_to_tell": 2}, "mean_difference": 0.18, "mean_absolute_difference_as_percent_of_the_mean_size": 12.5, "mean_absolute_difference_in_changes_between_members_as_percent_of_their_mean_size": 139.7}, "CCSD(T) on a cluster against r²SCAN+rVV10": {"on_each_member's_sign": {"agree": 3, "disagree": 0}, "on_each_pair's_order": {"agree": 3, "disagree": 0}, "mean_difference": 0.307, "mean_absolute_difference_as_percent_of_the_mean_size": 21.1, "mean_absolute_difference_in_changes_between_members_as_percent_of_their_mean_size": 75.0}}}, {"quantity": "the largest rise on the whole way from the reactants to the products, any desorption included, in eV", "methods_and_checks": ["Plane-wave PAW DFT on slabs in the DFT code, with no zero-point terms. A learned potential proposed the structures, r²SCAN+rVV10 converged them, and any other method is a single point on those. Where 17 saddles from the same search were set against experiments, mostly for small molecules on silicon and metals, r²SCAN+rVV10's energy from the gas was off by 0.38 eV on average (70% of their mean size), and too low in 16. Against seven measured activation energies of eliminations from silanes, halodisilanes and germanes in the gas, r²SCAN+rVV10 with zero-point terms was off by 0.18 eV on average (8%), and missed our mark on the changes between like reactions (0.28 eV off, or about 100% of their mean size). On those molecules ωB97M-V (7%) and CCSD(T) (5%) met our marks. The highest step of one atom's removal didn't predict the measured activation energies of eight whole etches of Si and SiO₂, and missed our mark. Three of those, all by halogens or their atoms, had a stage for which no path to a stable product was found, and the other five were off by 0.8 eV on average (about 80%). RPBE has no dispersion term, so can put a state that dispersion binds, as it does a large adsorbed molecule, far too high. The methods' agreement is therefore also counted without it. A value “on a cluster” is a hybrid's on the slab, corrected to the named method on a cluster that is cut from it, and so isn't independent of that hybrid's."], "members": [{"member": "1 Ge, bond to *Ge (a back bond)", "note": "Its own record lists a doubt. Its layer is crowded, and the value includes that strain or its relief.", "r²SCAN+rVV10": 1.44, "CCSD(T) on a cluster": 1.77, "HSE06-D3(BJ)": 1.53, "rev-vdW-DF2": 1.38, "RPBE": 2.0, "ωB97M-V on a cluster": 1.72}, {"member": "2 Ge, bond to *Ge (a back bond)", "note": "Its own record lists a doubt. Its layer is crowded, and the value includes that strain or its relief. A proton is held on the way by the surface's own Cl, so the surface helps this path as a base or a relay would. ", "r²SCAN+rVV10": 1.36, "CCSD(T) on a cluster": 1.58, "HSE06-D3(BJ)": 1.4, "rev-vdW-DF2": 1.22, "RPBE": 1.63, "ωB97M-V on a cluster": 1.45}, {"member": "3 Ge, bond to *Ge (a back bond)", "note": "Its own record lists a doubt. Its layer is crowded, and the value includes that strain or its relief. A proton is held on the way by the surface's own Cl, so the surface helps this path as a base or a relay would. ", "r²SCAN+rVV10": 1.41, "HSE06-D3(BJ)": 1.44, "rev-vdW-DF2": 1.28, "RPBE": 1.7, "ωB97M-V on a cluster": 1.47}, {"member": "none, bond to *Si (a back bond)", "note": "Its own record lists a doubt. Its layer is crowded, and the value includes that strain or its relief.", "r²SCAN+rVV10": 1.56, "CCSD(T) on a cluster": 1.93, "HSE06-D3(BJ)": 1.63, "rev-vdW-DF2": 1.49, "RPBE": 2.07, "ωB97M-V on a cluster": 1.85}], "agreement": {"margin": 0.03, "all methods but CCSD(T) on a cluster and RPBE and ωB97M-V on a cluster": {"on_each_member's_sign": {"agree": 4, "disagree": 0}, "on_each_pair's_order": {"agree": 5, "disagree": 0, "too_close_to_tell": 1}}, "all methods": {"on_each_member's_sign": {"agree": 4, "disagree": 0}, "on_each_pair's_order": {"agree": 4, "disagree": 0, "too_close_to_tell": 2}}, "HSE06-D3(BJ) against r²SCAN+rVV10": {"on_each_member's_sign": {"agree": 4, "disagree": 0}, "on_each_pair's_order": {"agree": 5, "disagree": 0, "too_close_to_tell": 1}, "mean_difference": 0.0575, "mean_absolute_difference_as_percent_of_the_mean_size": 4.0, "mean_absolute_difference_in_changes_between_members_as_percent_of_their_mean_size": 33.3}, "rev-vdW-DF2 against r²SCAN+rVV10": {"on_each_member's_sign": {"agree": 4, "disagree": 0}, "on_each_pair's_order": {"agree": 5, "disagree": 0, "too_close_to_tell": 1}, "mean_difference": -0.1, "mean_absolute_difference_as_percent_of_the_mean_size": 6.9, "mean_absolute_difference_in_changes_between_members_as_percent_of_their_mean_size": 47.6}, "RPBE against r²SCAN+rVV10": {"on_each_member's_sign": {"agree": 4, "disagree": 0}, "on_each_pair's_order": {"agree": 5, "disagree": 0, "too_close_to_tell": 1}, "mean_difference": 0.407, "mean_absolute_difference_as_percent_of_the_mean_size": 28.2, "mean_absolute_difference_in_changes_between_members_as_percent_of_their_mean_size": 173.0}, "ωB97M-V on a cluster against r²SCAN+rVV10": {"on_each_member's_sign": {"agree": 4, "disagree": 0}, "on_each_pair's_order": {"agree": 4, "disagree": 0, "too_close_to_tell": 2}, "mean_difference": 0.18, "mean_absolute_difference_as_percent_of_the_mean_size": 12.5, "mean_absolute_difference_in_changes_between_members_as_percent_of_their_mean_size": 139.7}, "CCSD(T) on a cluster against r²SCAN+rVV10": {"on_each_member's_sign": {"agree": 3, "disagree": 0}, "on_each_pair's_order": {"agree": 3, "disagree": 0}, "mean_difference": 0.307, "mean_absolute_difference_as_percent_of_the_mean_size": 21.1, "mean_absolute_difference_in_changes_between_members_as_percent_of_their_mean_size": 75.0}}}, {"quantity": "the saddle's energy from the gas, in eV", "methods_and_checks": ["Plane-wave PAW DFT on slabs in the DFT code, with no zero-point terms. A learned potential proposed the structures, r²SCAN+rVV10 converged them, and any other method is a single point on those. Where 17 saddles from the same search were set against experiments, mostly for small molecules on silicon and metals, r²SCAN+rVV10's energy from the gas was off by 0.38 eV on average (70% of their mean size), and too low in 16. Against seven measured activation energies of eliminations from silanes, halodisilanes and germanes in the gas, r²SCAN+rVV10 with zero-point terms was off by 0.18 eV on average (8%), and missed our mark on the changes between like reactions (0.28 eV off, or about 100% of their mean size). On those molecules ωB97M-V (7%) and CCSD(T) (5%) met our marks. The highest step of one atom's removal didn't predict the measured activation energies of eight whole etches of Si and SiO₂, and missed our mark. Three of those, all by halogens or their atoms, had a stage for which no path to a stable product was found, and the other five were off by 0.8 eV on average (about 80%). RPBE has no dispersion term, so can put a state that dispersion binds, as it does a large adsorbed molecule, far too high. The methods' agreement is therefore also counted without it. A value “on a cluster” is a hybrid's on the slab, corrected to the named method on a cluster that is cut from it, and so isn't independent of that hybrid's."], "members": [{"member": "1 Ge, bond to *Ge (a back bond)", "note": "Its own record lists a doubt. Its layer is crowded, and the value includes that strain or its relief.", "r²SCAN+rVV10": 1.28, "CCSD(T) on a cluster": 1.61, "HSE06-D3(BJ)": 1.34, "rev-vdW-DF2": 1.23, "RPBE": 2.0, "ωB97M-V on a cluster": 1.55}, {"member": "2 Ge, bond to *Ge (a back bond)", "note": "Its own record lists a doubt. Its layer is crowded, and the value includes that strain or its relief. A proton is held on the way by the surface's own Cl, so the surface helps this path as a base or a relay would. ", "r²SCAN+rVV10": 1.18, "CCSD(T) on a cluster": 1.41, "HSE06-D3(BJ)": 1.22, "rev-vdW-DF2": 1.07, "RPBE": 1.63, "ωB97M-V on a cluster": 1.28}, {"member": "3 Ge, bond to *Ge (a back bond)", "note": "Its own record lists a doubt. Its layer is crowded, and the value includes that strain or its relief. A proton is held on the way by the surface's own Cl, so the surface helps this path as a base or a relay would. ", "r²SCAN+rVV10": 1.23, "HSE06-D3(BJ)": 1.26, "rev-vdW-DF2": 1.12, "RPBE": 1.7, "ωB97M-V on a cluster": 1.31}, {"member": "none, bond to *Si (a back bond)", "note": "Its own record lists a doubt. Its layer is crowded, and the value includes that strain or its relief.", "r²SCAN+rVV10": 1.38, "CCSD(T) on a cluster": 1.76, "HSE06-D3(BJ)": 1.45, "rev-vdW-DF2": 1.33, "RPBE": 2.07, "ωB97M-V on a cluster": 1.68}], "agreement": {"margin": 0.03, "all methods but CCSD(T) on a cluster and RPBE and ωB97M-V on a cluster": {"on_each_member's_sign": {"agree": 4, "disagree": 0}, "on_each_pair's_order": {"agree": 6, "disagree": 0}}, "all methods": {"on_each_member's_sign": {"agree": 4, "disagree": 0}, "on_each_pair's_order": {"agree": 5, "disagree": 0, "too_close_to_tell": 1}}, "HSE06-D3(BJ) against r²SCAN+rVV10": {"on_each_member's_sign": {"agree": 4, "disagree": 0}, "on_each_pair's_order": {"agree": 6, "disagree": 0}, "mean_difference": 0.05, "mean_absolute_difference_as_percent_of_the_mean_size": 3.9, "mean_absolute_difference_in_changes_between_members_as_percent_of_their_mean_size": 21.5}, "rev-vdW-DF2 against r²SCAN+rVV10": {"on_each_member's_sign": {"agree": 4, "disagree": 0}, "on_each_pair's_order": {"agree": 6, "disagree": 0}, "mean_difference": -0.08, "mean_absolute_difference_as_percent_of_the_mean_size": 6.3, "mean_absolute_difference_in_changes_between_members_as_percent_of_their_mean_size": 36.9}, "RPBE against r²SCAN+rVV10": {"on_each_member's_sign": {"agree": 4, "disagree": 0}, "on_each_pair's_order": {"agree": 6, "disagree": 0}, "mean_difference": 0.583, "mean_absolute_difference_as_percent_of_the_mean_size": 46.0, "mean_absolute_difference_in_changes_between_members_as_percent_of_their_mean_size": 158.5}, "ωB97M-V on a cluster against r²SCAN+rVV10": {"on_each_member's_sign": {"agree": 4, "disagree": 0}, "on_each_pair's_order": {"agree": 5, "disagree": 0, "too_close_to_tell": 1}, "mean_difference": 0.188, "mean_absolute_difference_as_percent_of_the_mean_size": 14.8, "mean_absolute_difference_in_changes_between_members_as_percent_of_their_mean_size": 127.7}, "CCSD(T) on a cluster against r²SCAN+rVV10": {"on_each_member's_sign": {"agree": 3, "disagree": 0}, "on_each_pair's_order": {"agree": 3, "disagree": 0}, "mean_difference": 0.313, "mean_absolute_difference_as_percent_of_the_mean_size": 24.5, "mean_absolute_difference_in_changes_between_members_as_percent_of_their_mean_size": 75.0}}}, {"quantity": "the adsorption energy, in eV", "methods_and_checks": ["Plane-wave PAW DFT on slabs in the DFT code, with no zero-point terms. A learned potential proposed the structures, r²SCAN+rVV10 converged them, and any other method is a single point on those. Where 17 saddles from the same search were set against experiments, mostly for small molecules on silicon and metals, r²SCAN+rVV10's energy from the gas was off by 0.38 eV on average (70% of their mean size), and too low in 16. Against seven measured activation energies of eliminations from silanes, halodisilanes and germanes in the gas, r²SCAN+rVV10 with zero-point terms was off by 0.18 eV on average (8%), and missed our mark on the changes between like reactions (0.28 eV off, or about 100% of their mean size). On those molecules ωB97M-V (7%) and CCSD(T) (5%) met our marks. The highest step of one atom's removal didn't predict the measured activation energies of eight whole etches of Si and SiO₂, and missed our mark. Three of those, all by halogens or their atoms, had a stage for which no path to a stable product was found, and the other five were off by 0.8 eV on average (about 80%). RPBE has no dispersion term, so can put a state that dispersion binds, as it does a large adsorbed molecule, far too high. The methods' agreement is therefore also counted without it. A value “on a cluster” is a hybrid's on the slab, corrected to the named method on a cluster that is cut from it, and so isn't independent of that hybrid's."], "members": [{"member": "1 Ge, bond to *Ge (a back bond)", "note": "Its own record lists a doubt. Its layer is crowded, and the value includes that strain or its relief.", "r²SCAN+rVV10": -0.16, "CCSD(T) on a cluster": -0.17, "HSE06-D3(BJ)": -0.18, "rev-vdW-DF2": -0.15, "RPBE": 0.04, "ωB97M-V on a cluster": -0.17}, {"member": "2 Ge, bond to *Ge (a back bond)", "note": "Its own record lists a doubt. Its layer is crowded, and the value includes that strain or its relief.", "r²SCAN+rVV10": -0.18, "CCSD(T) on a cluster": -0.17, "HSE06-D3(BJ)": -0.18, "rev-vdW-DF2": -0.16, "RPBE": 0.09, "ωB97M-V on a cluster": -0.17}, {"member": "3 Ge, bond to *Ge (a back bond)", "note": "Its own record lists a doubt. Its layer is crowded, and the value includes that strain or its relief.", "r²SCAN+rVV10": -0.17, "HSE06-D3(BJ)": -0.18, "rev-vdW-DF2": -0.15, "RPBE": 0.08, "ωB97M-V on a cluster": -0.16}, {"member": "none, bond to *Si (a back bond)", "note": "Its own record lists a doubt. Its layer is crowded, and the value includes that strain or its relief.", "r²SCAN+rVV10": -0.18, "CCSD(T) on a cluster": -0.17, "HSE06-D3(BJ)": -0.19, "rev-vdW-DF2": -0.16, "RPBE": 0.08, "ωB97M-V on a cluster": -0.17}], "agreement": {"margin": 0.03, "all methods but CCSD(T) on a cluster and RPBE and ωB97M-V on a cluster": {"on_each_member's_sign": {"agree": 4, "disagree": 0}, "on_each_pair's_order": {"agree": 0, "disagree": 0, "too_close_to_tell": 6}}, "all methods": {"on_each_member's_sign": {"agree": 0, "disagree": 4}, "on_each_pair's_order": {"agree": 0, "disagree": 0, "too_close_to_tell": 6}}, "HSE06-D3(BJ) against r²SCAN+rVV10": {"on_each_member's_sign": {"agree": 4, "disagree": 0}, "on_each_pair's_order": {"agree": 0, "disagree": 0, "too_close_to_tell": 6}, "mean_difference": -0.01, "mean_absolute_difference_as_percent_of_the_mean_size": 5.8, "mean_absolute_difference_in_changes_between_members_as_percent_of_their_mean_size": null}, "rev-vdW-DF2 against r²SCAN+rVV10": {"on_each_member's_sign": {"agree": 4, "disagree": 0}, "on_each_pair's_order": {"agree": 0, "disagree": 0, "too_close_to_tell": 6}, "mean_difference": 0.0175, "mean_absolute_difference_as_percent_of_the_mean_size": 10.1, "mean_absolute_difference_in_changes_between_members_as_percent_of_their_mean_size": null}, "RPBE against r²SCAN+rVV10": {"on_each_member's_sign": {"agree": 0, "disagree": 4}, "on_each_pair's_order": {"agree": 0, "disagree": 0, "too_close_to_tell": 6}, "mean_difference": 0.245, "mean_absolute_difference_as_percent_of_the_mean_size": 142.0, "mean_absolute_difference_in_changes_between_members_as_percent_of_their_mean_size": null}, "ωB97M-V on a cluster against r²SCAN+rVV10": {"on_each_member's_sign": {"agree": 4, "disagree": 0}, "on_each_pair's_order": {"agree": 0, "disagree": 0, "too_close_to_tell": 6}, "mean_difference": 0.005, "mean_absolute_difference_as_percent_of_the_mean_size": 5.8, "mean_absolute_difference_in_changes_between_members_as_percent_of_their_mean_size": null}, "CCSD(T) on a cluster against r²SCAN+rVV10": {"on_each_member's_sign": {"agree": 3, "disagree": 0}, "on_each_pair's_order": {"agree": 0, "disagree": 0, "too_close_to_tell": 3}, "mean_difference": 0.00333, "mean_absolute_difference_as_percent_of_the_mean_size": 5.8, "mean_absolute_difference_in_changes_between_members_as_percent_of_their_mean_size": null}}}, {"quantity": "the reaction energy, in eV", "methods_and_checks": ["Plane-wave PAW DFT on slabs in the DFT code, with no zero-point terms. A learned potential proposed the structures, r²SCAN+rVV10 converged them, and any other method is a single point on those. Where 17 saddles from the same search were set against experiments, mostly for small molecules on silicon and metals, r²SCAN+rVV10's energy from the gas was off by 0.38 eV on average (70% of their mean size), and too low in 16. Against seven measured activation energies of eliminations from silanes, halodisilanes and germanes in the gas, r²SCAN+rVV10 with zero-point terms was off by 0.18 eV on average (8%), and missed our mark on the changes between like reactions (0.28 eV off, or about 100% of their mean size). On those molecules ωB97M-V (7%) and CCSD(T) (5%) met our marks. The highest step of one atom's removal didn't predict the measured activation energies of eight whole etches of Si and SiO₂, and missed our mark. Three of those, all by halogens or their atoms, had a stage for which no path to a stable product was found, and the other five were off by 0.8 eV on average (about 80%). RPBE has no dispersion term, so can put a state that dispersion binds, as it does a large adsorbed molecule, far too high. The methods' agreement is therefore also counted without it. A value “on a cluster” is a hybrid's on the slab, corrected to the named method on a cluster that is cut from it, and so isn't independent of that hybrid's."], "members": [{"member": "1 Ge, bond to *Ge (a back bond)", "note": "Its own record lists a doubt. Its layer is crowded, and the value includes that strain or its relief.", "r²SCAN+rVV10": -0.95, "CCSD(T) on a cluster": -0.93, "HSE06-D3(BJ)": -0.86, "rev-vdW-DF2": -0.72, "RPBE": -0.04, "ωB97M-V on a cluster": -0.99}, {"member": "2 Ge, bond to *Ge (a back bond)", "note": "Its own record lists a doubt. Its layer is crowded, and the value includes that strain or its relief.", "r²SCAN+rVV10": -1.03, "CCSD(T) on a cluster": -0.99, "HSE06-D3(BJ)": -0.95, "rev-vdW-DF2": -0.83, "RPBE": -0.23, "ωB97M-V on a cluster": -1.07}, {"member": "3 Ge, bond to *Ge (a back bond)", "note": "Its own record lists a doubt. Its layer is crowded, and the value includes that strain or its relief.", "r²SCAN+rVV10": -0.9, "HSE06-D3(BJ)": -0.83, "rev-vdW-DF2": -0.69, "RPBE": -0.08, "ωB97M-V on a cluster": -0.95}, {"member": "none, bond to *Si (a back bond)", "note": "Its own record lists a doubt. Its layer is crowded, and the value includes that strain or its relief.", "r²SCAN+rVV10": -1.19, "CCSD(T) on a cluster": -1.15, "HSE06-D3(BJ)": -1.1, "rev-vdW-DF2": -1.0, "RPBE": -0.37, "ωB97M-V on a cluster": -1.25}], "agreement": {"margin": 0.03, "all methods but CCSD(T) on a cluster and RPBE and ωB97M-V on a cluster": {"on_each_member's_sign": {"agree": 4, "disagree": 0}, "on_each_pair's_order": {"agree": 5, "disagree": 0, "too_close_to_tell": 1}}, "all methods": {"on_each_member's_sign": {"agree": 4, "disagree": 0}, "on_each_pair's_order": {"agree": 5, "disagree": 1}}, "HSE06-D3(BJ) against r²SCAN+rVV10": {"on_each_member's_sign": {"agree": 4, "disagree": 0}, "on_each_pair's_order": {"agree": 5, "disagree": 0, "too_close_to_tell": 1}, "mean_difference": 0.0825, "mean_absolute_difference_as_percent_of_the_mean_size": 8.1, "mean_absolute_difference_in_changes_between_members_as_percent_of_their_mean_size": 7.4}, "rev-vdW-DF2 against r²SCAN+rVV10": {"on_each_member's_sign": {"agree": 4, "disagree": 0}, "on_each_pair's_order": {"agree": 5, "disagree": 0, "too_close_to_tell": 1}, "mean_difference": 0.208, "mean_absolute_difference_as_percent_of_the_mean_size": 20.4, "mean_absolute_difference_in_changes_between_members_as_percent_of_their_mean_size": 13.7}, "RPBE against r²SCAN+rVV10": {"on_each_member's_sign": {"agree": 4, "disagree": 0}, "on_each_pair's_order": {"agree": 5, "disagree": 1}, "mean_difference": 0.838, "mean_absolute_difference_as_percent_of_the_mean_size": 82.3, "mean_absolute_difference_in_changes_between_members_as_percent_of_their_mean_size": 34.7}, "ωB97M-V on a cluster against r²SCAN+rVV10": {"on_each_member's_sign": {"agree": 4, "disagree": 0}, "on_each_pair's_order": {"agree": 6, "disagree": 0}, "mean_difference": -0.0475, "mean_absolute_difference_as_percent_of_the_mean_size": 4.7, "mean_absolute_difference_in_changes_between_members_as_percent_of_their_mean_size": 7.4}, "CCSD(T) on a cluster against r²SCAN+rVV10": {"on_each_member's_sign": {"agree": 3, "disagree": 0}, "on_each_pair's_order": {"agree": 3, "disagree": 0}, "mean_difference": 0.0333, "mean_absolute_difference_as_percent_of_the_mean_size": 3.2, "mean_absolute_difference_in_changes_between_members_as_percent_of_their_mean_size": 8.3}}}]}